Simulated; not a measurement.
{"formula": "LiTaO3", "space_group": "R3c", "property": "relaxed structure and ground state", "method": {"name": "r²SCAN", "program": "dft", "spin_orbit_shift_from": {"band gap": "r²SCAN+SOC", "formation energy": "r²SCAN+SOC"}, "in_general": "The crystal is relaxed with density functional theory in a plane-wave PAW code, using r²SCAN, a meta-GGA functional, with spin. DFT starts from a learned potential's guess (PET-MAD or PET-OMat) where that lies near the starting structure, and from the starting structure too where the guess goes far. A few collinear magnetic orders are tried wherever a moment survives, and the relaxation keeps the starting symmetry unless such an order lowers it. All this is at 0 K, for perfectly ordered crystals, without zero-point energy, spin–orbit coupling, a Hubbard U or long-range dispersion forces."}, "values": {"volume_Å3_per_atom": 10.51, "density_g_per_cm3": 7.45, "formation_energy_eV_per_atom": -2.946, "cohesive_energy_eV_per_atom": 6.56, "band_gap_eV": 4.36, "least_direct_gap_eV": 4.39, "formation_energy_with_spin_orbit_eV_per_atom": -2.943, "band_gap_with_spin_orbit_eV": 4.23, "magnetic_order": "none"}, "structure": {"cell": {"a": 5.137, "c": 13.801}, "sites": [["Li", "6a", 0, 0, 0], ["Ta", "6a", 0, 0, 0.2169], ["O", "18b", 0.0472, 0.3437, 0.2857]], "relaxed_in": "r²SCAN", "starting_structure": "a measured one from the Crystallography Open Database", "before_relaxation": {"space_group": "R3c", "cell": {"a": 5.154, "c": 13.783}, "sites": [["Li", "6a", 0, 0, 0], ["Ta", "6a", 0, 0, 0.2201], ["O", "18b", 0.0495, 0.3434, 0.289]]}}, "measured": ["Measured at 293 K: a = 5.154 Å and c = 13.783 Å (Hsu et al., Acta Crystallographica B, 1997; COD 2101846). The relaxed volume is 0.5% smaller. In the measured cell, the relaxed fractional coordinates put every atom within 0.04 Å of its measured place."], "notes_on_the_results": {"notes": ["Relaxed LiTaO₃: space group R3c, 10 atoms in the primitive cell, 10.51 Å³ per atom, 7.45 g/cm³", "Neighbours: Li has 6 O (3 at 2.04 and 3 at 2.27 Å) [LiO₆ octahedron, uneven bonds, angles 74 to 110°]. Ta has 6 O (3 at 1.91 and 3 at 2.07 Å) [TaO₆ octahedron, angles 82 to 97°]. O has 2 Ta at 1.91 and 2.07 Å and 2 Li at 2.04 and 2.27 Å. The shortest Li–Ta distance is 2.99 Å, Li–Li 3.75 Å and Ta–Ta 3.75 Å.", "Formation energy: −2.946 eV per atom, from bcc Li (space group Im-3m), bcc Ta (space group Im-3m) and O₂ molecules.", "Magnetism: no moments survive from a start with parallel spins.", "Band gap (r²SCAN): 4.36 eV, indirect, from a point near k = (0.01, 0.03, 0.47) to Γ. At their nearest, the two edges' k-points lie 0.22 Å⁻¹ apart. The least direct gap is 4.39 eV, at Γ. Here k is in the reciprocal axes of the conventional cell.", "Band gap in r²SCAN, with spin–orbit coupling: 4.23 eV, against 4.36 eV without it. With it the least direct gap is 4.26 eV.", "In r²SCAN the coupling raises the formation energy by 0.003 eV per atom, to −2.943."]}, "run_times": {"this_calculation": ["r²SCAN single point, 3 runs (10 atoms): from 2 s (4×4×4 k-mesh) to 14 s (108 k-points, spin-polarised) on 4 vCPUs (AMD EPYC), summing to 21 s.", "r²SCAN relaxation (10 atoms, 108 k-points, 7 steps): 13 s on 4 vCPUs (AMD EPYC).", "r²SCAN single point with band energies, 3 runs (10 atoms, 108 k-points): from 3 s (bands at 10 k-points) to 6 s (bands at 66 k-points) on 4 vCPUs (AMD EPYC), summing to 12 s.", "r²SCAN+SOC single point with band energies (10 atoms, 4×4×4 k-mesh, bands at 9 k-points): 11 s on 4 vCPUs (AMD EPYC).", "r²SCAN+SOC single point with band energies (10 atoms, 4×4×4 k-mesh, with a search for the band edges over many further k-points): 20 s on 16 vCPUs (AMD EPYC).", "Together these used 9.1 vCPU-minutes."]}}